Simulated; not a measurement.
{"series": "Single impacts of Ar on bare Ru(0001), after adding 15.9 O per nm², along the normal, aimed at point 1 of an evenly scattered sequence", "what_changes": "the impact's energy", "about": "These values are gathered from the members' own records, and the series may have further members that aren't given here. A pair of members is compared in the methods that have both. The methods disagree on it if two put it in opposite orders, each by more than any stated margin, and it's otherwise too close to tell if one is within that margin. Signs are counted likewise. A percentage is null where the mean size is within the margin. Agreement between methods doesn't show that they're right.", "quantities": [{"quantity": "the share of its energy that the projectile takes away, in %", "methods_and_checks": ["Each value is from one trajectory of a neutral atom into a slab at rest, by Born–Oppenheimer dynamics in VASP in the functional that is named. It hasn't been checked against measurements. The periodic cells are small, which can change what leaves and the damage. Such cells were tested against much larger ones with Ar, on a learned potential. Where either cell lost an atom off its top, both lost as many in about 70%. The counts of broken bonds differed by 28% of their mean. Bonds are judged by distance."], "members": [{"member": "25 eV", "note": "In r²SCAN: The Ar is reflected, and keeps 3.84 eV (15.4% of its energy). Nothing else leaves within 487 fs. No bond is left broken or new.", "r²SCAN": 15.4}, {"member": "50 eV", "note": "In r²SCAN: The Ar is reflected, and keeps 8.97 eV (17.9% of its energy). Knocked off the top: O₂. Once relaxed, the slab's remaining atoms are within 0.2 Å of their places, and no bond between them is broken or new. Its own record lists a doubt.", "r²SCAN": 17.9}]}, {"quantity": "the projectile's greatest depth beneath the host's highest atom, in Å", "methods_and_checks": ["Each value is from one trajectory of a neutral atom into a slab at rest, by Born–Oppenheimer dynamics in VASP in the functional that is named. It hasn't been checked against measurements."], "members": [{"member": "25 eV", "r²SCAN": -1.67}, {"member": "50 eV", "note": "Its own record lists a doubt.", "r²SCAN": -1.22}]}, {"quantity": "the greatest kinetic energy of any of the slab's atoms, in eV", "methods_and_checks": ["Each value is from one trajectory of a neutral atom into a slab at rest, by Born–Oppenheimer dynamics in VASP in the functional that is named. It hasn't been checked against measurements."], "members": [{"member": "25 eV", "r²SCAN": 4.01}, {"member": "50 eV", "note": "Its own record lists a doubt.", "r²SCAN": 15.72}]}, {"quantity": "the potential energy at the step with the greatest force on the projectile, in eV", "methods_and_checks": ["Single points in VASP on structures from one r²SCAN trajectory for each member, counted from the slab at rest and the projectile far away. All the methods share those structures, and what an impact leaves is partly chance, so their agreement doesn't make a jump between members a trend. No such energy has been checked against a measurement."], "members": [{"member": "25 eV", "r²SCAN": 17.47, "r²SCAN+rVV10": 17.2, "PBEsol": 16.48, "RPBE": 18.56}, {"member": "50 eV", "note": "Its own record lists a doubt.", "r²SCAN": 32.67, "r²SCAN+rVV10": 32.41, "PBEsol": 31.22, "RPBE": 33.74}], "agreement": {"margin": 0.2, "all methods": {"on_each_member's_sign": {"agree": 2, "disagree": 0}, "on_each_pair's_order": {"agree": 1, "disagree": 0}}, "r²SCAN+rVV10 against r²SCAN": {"on_each_member's_sign": {"agree": 2, "disagree": 0}, "on_each_pair's_order": {"agree": 1, "disagree": 0}, "mean_difference": -0.265, "mean_absolute_difference_as_percent_of_the_mean_size": 1.1, "mean_absolute_difference_in_changes_between_members_as_percent_of_their_mean_size": 0.1}, "PBEsol against r²SCAN": {"on_each_member's_sign": {"agree": 2, "disagree": 0}, "on_each_pair's_order": {"agree": 1, "disagree": 0}, "mean_difference": -1.22, "mean_absolute_difference_as_percent_of_the_mean_size": 4.9, "mean_absolute_difference_in_changes_between_members_as_percent_of_their_mean_size": 3.0}, "RPBE against r²SCAN": {"on_each_member's_sign": {"agree": 2, "disagree": 0}, "on_each_pair's_order": {"agree": 1, "disagree": 0}, "mean_difference": 1.08, "mean_absolute_difference_as_percent_of_the_mean_size": 4.3, "mean_absolute_difference_in_changes_between_members_as_percent_of_their_mean_size": 0.1}}}]}